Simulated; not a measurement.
{"formula": "Cu7Ge", "space_group": "Fm-3m", "property": "surface energy and work function", "of": {"face": "(1 1 1)", "terminations": ["Cu3Ge, with 4 Cu at 2.09 Å beneath it as cut", "4 Cu, with Cu3Ge at 2.09 Å beneath it as cut"]}, "method": {"name": "r²SCAN on a slab", "program": "dft", "known_error": "In our r²SCAN tests, work functions were 0.2 eV too low on average and up to 0.7 (37 faces of 16 crystals), and five elements' mean surface energies within 21% of measurement; compounds' are untested."}, "notes": ["The surface stress is rough: in our test on one face of a metal, it went from 0.8 to 1.9 N/m with the mesh and the thickness.", "The cut breaks 39.6 Cu–Cu (2.56 Å) and 13.2 Cu–Ge (2.56 Å) bonds per nm², for the two new faces together.", "The slab's two sides differ, so its energy and stress are their means, and any pair of numbers is in the order of the terminations.", "The slab is bare and stoichiometric. A learned potential (PET-OMat) chose its cut and starting positions, from which r²SCAN relaxed it, with its middle held. A reconstruction may have been missed, and no other thickness was tried."], "values": {"mean_surface_energy_J_per_m2": 1.3, "work_function_eV": [4.74, 4.96], "mean_tensile_surface_stress_averaged_over_directions_N_per_m": 2.5, "outer_atoms_move_out_from_slab_middle_A": [{"Cu": -0.05, "Ge": 0.14}, {"Cu": -0.03}]}, "structure": {"cell": {"a": 7.241}, "sites": [["Cu", "4a", 0, 0, 0], ["Cu", "24d", 0, 0.25, 0.25], ["Ge", "4b", 0.5, 0.5, 0.5]], "relaxed_in": "r²SCAN", "starting_structure": "a calculated one from the Alexandria database", "slab": {"atoms": 24, "thickness_A": 12.5, "surface_cell": {"a": 5.12, "b": 5.12, "gamma": 120.0}}}, "ground_state": {"method": "r²SCAN", "program": "dft", "energy_above_hull_meV_per_atom": 11, "magnetic_order": "none"}, "run_times": {"this_property": ["The learned potential PET-OMat, first guess at the structure, which DFT may not use (8 atoms): 10 s on 4 vCPUs (AMD EPYC).", "The learned potential PET-OMat, screening and relaxations of candidate slabs, 3 runs (at most 112 atoms): from 23 s (1 face) to 66 s (7 faces) on 16 vCPUs (AMD EPYC), summing to 1.9 min.", "r²SCAN relaxation in a fixed cell, 3 runs (cell with vacuum, 4 steps): from 40 s (24 atoms, 64 k-points) to 6.5 min (32 atoms, 40 k-points) on 4 vCPUs, summing to 7.9 min.", "r²SCAN single point, 6 runs: from 34 s (8 atoms, 1,936 k-points) to 4.1 min (32 atoms, 88 k-points, cell with vacuum) on 4 vCPUs, summing to 10 min.", "r²SCAN relaxation in a fixed cell (32 atoms, 40 k-points, cell with vacuum, 4 steps): 29 s on 16 vCPUs (AMD EPYC).", "r²SCAN single point (32 atoms, 88 k-points, cell with vacuum): 51 s on 16 vCPUs (AMD EPYC).", "Together these used 2.1 vCPU-hours.", "These runs were for 4 cuts of its faces together."]}}